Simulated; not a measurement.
{"formula": "AgSe", "space_group": "P-1", "property": "electric field gradients and quadrupole couplings", "method": {"name": "r²SCAN", "program": "dft", "known_error": "In our tests on 74 crystals, 83 quadrupole couplings of various elements lay typically 10% from the measured ones, and within 25% four times in five, though small ones can be far off."}, "notes": ["The gradients are for atoms at rest. Vzz is the tensor's principal value of largest size. A site's number counts its element's sites in the structure's order.", "The remaining notes are on the crystal's structure and ground state.", "r²SCAN puts Cu's and Ag's filled d levels too high, so such a compound's gap is typically 0.6 to 1.1 eV too narrow, and can close."], "caution": "The crystal's structure or ground state is in some doubt; see the notes after the results.", "values": {"sites": {"Ag1": {"Vzz_1e21_V_per_m2": -14.8, "asymmetry": 0.13, "Vzz_axis": "towards a neighbouring Se"}, "Ag2": {"Vzz_1e21_V_per_m2": -11.6, "asymmetry": 0.66, "Vzz_axis": "towards a neighbouring Se"}, "Se1": {"Vzz_1e21_V_per_m2": 46.0, "asymmetry": 0.09}, "Se2": {"Vzz_1e21_V_per_m2": 45.9, "asymmetry": 0.41}}}, "structure": {"cell": {"a": 4.363, "b": 5.879, "c": 7.733, "alpha": 98.41, "beta": 88.75, "gamma": 107.86}, "sites": [["Ag", "2i", 0.0339, 0.244, 0.4564], ["Ag", "2i", 0.1813, 0.8921, 0.1848], ["Se", "2i", 0.2824, 0.763, 0.8189], ["Se", "2i", 0.3792, 0.3736, 0.7356]], "relaxed_in": "r²SCAN", "starting_structure": "a calculated one from the Alexandria database"}, "ground_state": {"method": "r²SCAN", "program": "dft", "energy_above_hull_meV_per_atom": 51, "magnetic_order": "none"}, "notes_on_the_results": {"notes": ["By Löwdin's projections, Ag1's d orbitals hold 9.86 electrons, and dxy + dx²−y² − (dxz + dyz)/2 − dz² is +0.08, with z along the axis of Vzz; Ag2's d orbitals hold 9.85 electrons, and dxy + dx²−y² − (dxz + dyz)/2 − dz² is +0.07, with z along the axis of Vzz. These counts move charge from anions to cations, so they compare only between sites with like neighbours, and to about 0.03 electron. A positive imbalance makes Vzz more positive, but uneven p orbitals, which aren't counted, often outweigh it.", "The remaining notes are on the crystal's structure and ground state.", "Another structure of this formula, one built by analogy with a form of AgTe, in space group Pnma, lies 17 meV per atom below the crystal."]}, "run_times": {"this_property": ["r²SCAN single point with electric field gradients (8 atoms, 224 k-points): 14 s on 16 vCPUs (Intel Xeon).", "r²SCAN single point (8 atoms, 224 k-points): 17 s on 16 vCPUs (Intel Xeon).", "Together these used 8.3 vCPU-minutes."]}}